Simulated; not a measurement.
{"film": "amorphous In–Ga oxide (In:Ga = 1:2)", "defect": "an oxygen vacancy", "method": "Plane-wave PAW DFT in VASP 6.6.1, with the potentials In_d, Ga_d_GW, Zn, O and H, at 450 eV, in a periodic amorphous cell of about 72 metal atoms, made self-consistent at the one k-point (¼, ¼, ¼). Each run begins with a rough one in PBEsol, which in a charged cell gives a BRMIX warning, as it starts from neutral atoms. Every run is a single point at a structure that r²SCAN relaxed in our DFT code, in a cell that a learned potential had quenched. A defect's structure is a minimum from a search about one site. It needn't be the lowest there, nor its charge the stable one. The cell has one defect for about 100 O, and a uniform background cancels any charge. Its O are matched to the perfect film's by the least movement, which also names any vacant site, and a distance from the defect is from the nearest of that site and its H. r²SCAN and LAK are meta-GGAs, and HSE06 is a screened hybrid. A quadrupole coupling, as NMR sees it, is C_Q = eQV_zz/h, where V_zz is the largest principal value in size of the electric field gradient at the nucleus, with the atoms at rest and no spin. η is that tensor's asymmetry, from 0 to 1, and near 1 the sign of C_Q means little. Q is 2.85783 for ²H, −25.58 for ¹⁷O, 772 for ¹¹⁵In, 107 for ⁷¹Ga and 122 for ⁶⁷Zn, in mb (Pyykkö, Mol. Phys. 116, 1328, 2018), the last good to 8%. The cores are frozen, so their polarisation is left out. The atoms described are any H, any hydroxyl's O, the nearest metal to any H on metal and, where electrons are trapped, the nearby metal or pair of metals whose spheres gain most s electrons in r²SCAN. Beside an H, those must also match the metals that hold the electrons in our DFT code. If that leaves no O or no metal, the most changed one is added, which is that within 4 Å whose 1s level the defect moves most, up or down. In, Ga and Zn count as bonded to O within 2.65, 2.35 and 2.5 Å, and to H within 2.45, 2.2 and 2.25, and H to O within 1.3.", "film's_making": "The film is modelled by 8 cubic, periodic and stoichiometric cells of 180 atoms, with no surface and no hydrogen of their own. A learned potential cooled each from a melt, at 10 K/ps from 1,900 to 700 K, at no pressure. r²SCAN relaxed the cells to zero pressure, though a cube keeps a shear stress of about 1 GPa, and aged them: it put a vacancy (neutral, and +2) or a proton at each O, or a hydride beside each metal atom, relaxed, undid that and relaxed again, and kept any form that was over 0.04 eV lower with no O–O or metal–metal bond. A wider search can still find lower ones. A sputtered or ALD film isn't made so, and its structure may differ.", "known_errors": "Against PySCF's r²SCAN with all electrons in 11 small molecules, the gradients at In, Ga and Zn were on average 10 to 12% too small with the usual potentials, and 2 to 4% with semicore ones, which free the next s and p shells. With either they were about 4% too small at O, and 3% too large at H. In four cells of amorphous InGaZnO₄, semicore potentials raised In's by 10%, Ga's by 9% and Zn's by 4%. No value here is corrected for that. In five defects' cells with the usual potentials, a cutoff of 600 eV or four k-points moved an element's in r²SCAN by under 1% on average. No larger cell was tried, and no second code has repeated a film.", "lab_check": "Against seven measured couplings of Zn, Ga and O in crystalline oxides and hydroxides, r²SCAN's median miss was 20%, which misses our bar of 15%, LAK's 20% and HSE06's 18%. r²SCAN's were 20 to 26% too small at three Ga, 43% at the one Zn, and up to 17% too large at three O. With semicore potentials, which we tried afterwards, its median miss was 18%. We found none at In or H, or in a film.", "series": "Quadrupole couplings: oxygen vacancies in amorphous In–Ga oxide (In:Ga = 1:2)", "cell": {"name": "cell 2, site 131", "atoms_with_no_defect": "In24 Ga48 O108", "side_Å": 13.1, "film's_density_g/cm³": 5.82}, "charge": "0", "metals_about_the_vacant_site_in_the_perfect_film": "In2Ga2", "atoms_within_4_Å_of_the_defect_or_described_below,_by_their_numbers_in_this_cell,_xyz_in_Å": "the vacant site: 0.00 0.00 0.00; Ga 37: 0.58 0.60 1.23; In 3: 1.52 -0.37 -1.09; In 14: -0.92 -2.10 0.22; Ga 40: -1.40 0.76 -1.89; O 80: 0.09 -0.02 -2.71; O 176: -1.88 -1.34 -1.46; O 146: -2.57 0.84 -0.45; O 101: -0.76 0.49 2.60; O 93: 0.47 2.48 1.24; O 76: -0.26 2.31 -1.63; O 155: 0.96 -2.64 -0.66; O 169: 2.06 0.16 2.30; O 128: -0.33 -2.27 2.17; O 78: 2.48 1.50 -1.69; Ga 64: -0.37 3.35 -0.10; O 77: 3.23 -1.23 0.03; O 106: -2.93 -1.86 0.96; Ga 38: -1.40 -1.12 3.21; Ga 71: -3.57 -0.84 -0.48; Ga 45: 2.52 -3.02 0.36; Ga 59: -3.24 2.29 0.43; O 166: 2.74 -1.08 -2.69", "nuclei": [{"nucleus": "¹⁷O of atom 176", "is": "the most changed O within 4 Å", "neighbours_(and_how_many_O_each_metal_has)": "Ga at 2.02 Å (5 O), In at 2.07 Å (5 O), In at 2.11 Å (5 O), Ga at 2.20 Å (5 O)", "from_the_defect_Å": 2.73, "in_the_perfect_film": "Ga at 2.03 Å (5 O), In at 2.08 Å (5 O), In at 2.11 Å (6 O), Ga at 2.12 Å (6 O)", "moved_from_there_Å": 0.02, "in_the_perfect_film_in_r²SCAN": {"C_Q_MHz": -2.36, "η": 0.79}, "C_Q_MHz": {"r²SCAN": 2.71, "LAK": 2.51, "HSE06": 2.83}, "η": {"r²SCAN": 0.49, "LAK": 0.5, "HSE06": 0.5}}, {"nucleus": "⁷¹Ga of atom 37", "is": "a metal with a share of the trapped electrons", "neighbours": "O at 1.88, 1.88 and 1.92 Å; nearest metal In at 2.68 Å", "from_the_defect_Å": 1.49, "in_the_perfect_film": "O at 1.83, 1.83, 1.85 and 1.87 Å; nearest metal In at 3.00 Å", "moved_from_there_Å": 0.38, "s_electrons_gained_in_r²SCAN": 0.09, "in_the_perfect_film_in_r²SCAN": {"C_Q_MHz": 8.3, "η": 0.72}, "C_Q_MHz": {"r²SCAN": 15.8, "LAK": -17.1, "HSE06": 16.5}, "η": {"r²SCAN": 0.92, "LAK": 0.97, "HSE06": 0.93}}, {"nucleus": "¹¹⁵In of atom 3", "is": "a metal with a share of the trapped electrons", "neighbours": "O at 2.14, 2.18, 2.19, 2.22 and 2.38 Å; nearest metal Ga at 2.68 Å", "from_the_defect_Å": 1.9, "in_the_perfect_film": "O at 2.09, 2.12, 2.14, 2.15, 2.18 and 2.28 Å; nearest metal Ga at 3.09 Å", "moved_from_there_Å": 0.26, "s_electrons_gained_in_r²SCAN": 0.08, "in_the_perfect_film_in_r²SCAN": {"C_Q_MHz": 184, "η": 0.76}, "C_Q_MHz": {"r²SCAN": -262, "LAK": -272, "HSE06": -280}, "η": {"r²SCAN": 0.5, "LAK": 0.47, "HSE06": 0.51}}], "other_atoms_within_4_Å": {"columns": "the atom (and its neighbours), its distance from the defect in Å, C_Q in MHz in the perfect film in r²SCAN, the same here in r²SCAN, LAK and HSE06, and η here in r²SCAN", "rows": ["In 14 (5 O, was 6 O) 2.30 -181 280 280 294 0.71", "Ga 40 (5 O, was 6 O) 2.47 -24.8 -19.6 -19.8 -20.2 0.97", "O 80 (InGa2) 2.71 5.11 5.85 5.48 6.03 0.69", "O 146 (Ga3) 2.74 5.19 4.69 4.32 4.93 0.39", "O 101 (InGa2) 2.75 5.23 5.65 5.27 5.86 0.23", "O 93 (InGa2, was Ga2) 2.81 5.14 -4.43 -4.23 -4.61 0.82", "O 76 (Ga3) 2.84 6.40 6.12 5.78 6.30 0.53", "O 155 (In2Ga2) 2.89 2.34 2.94 2.69 3.07 0.11", "O 169 (InGa2) 3.09 4.93 4.59 4.21 4.84 0.31", "O 128 (In2Ga) 3.15 4.89 4.20 3.94 4.39 0.55", "O 78 (In3Ga) 3.35 -2.26 -2.37 -2.32 -2.48 0.70", "Ga 64 (4 O) 3.37 -11.4 -15.5 -15.6 -16.3 0.19", "O 77 (InGa2) 3.46 3.23 2.59 2.50 2.69 0.69", "O 106 (In2Ga) 3.60 4.14 3.92 3.65 4.16 0.60", "Ga 38 (4 O) 3.68 15.1 17.9 18.1 18.5 0.61", "Ga 71 (5 O) 3.70 -7.8 9.3 9.4 9.7 0.91", "Ga 45 (5 O) 3.95 15.6 14.1 14.2 14.6 0.27", "Ga 59 (4 O) 3.99 16.4 15.9 15.9 16.3 0.48", "O 166 (In2Ga) 3.99 -4.53 4.78 4.41 4.97 0.87"]}, "run_times": ["r²SCAN ground state, with core levels and field gradients, in VASP, 2 runs (179 to 180 atoms): 766 to 780 s each on 16 vCPUs (AMD EPYC).", "LAK ground state, with core levels and field gradients, in VASP (179 atoms): 739 s on 16 vCPUs (AMD EPYC).", "HSE06 ground state, with core levels and field gradients, in VASP (179 atoms): 3,082 s on 16 vCPUs (AMD EPYC)."]}